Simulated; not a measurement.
{"formula": "Gd3InO6", "space_group": "Cmc2_1", "property": "Bader charges", "method": {"name": "r²SCAN, with Bader's analysis of the density", "program": "our DFT code", "known_error": "In our tests on over 100 crystals, our DFT code's and VASP's mean charges of an element differed by 0.01 e in the median, and by about 0.3 e at most, in perchlorates, where our DFT code's match a calculation with all the electrons."}, "notes": ["Sites are numbered by element in the order of the structure's list, and are given only where an element's atoms differ by 0.05 e or more.", "A Bader charge is not an oxidation state: in a salt it's usually smaller, and in an alloy it also counts how the atoms share the space.", "Our own script averages the atoms' charges, and gives any maximum of the density on a bond between two like atoms of a non-metal or metalloid to those atoms.", "The remaining notes are on the crystal's structure and ground state.", "The gap in r²SCAN is typically 20 to 30% too narrow, by our tests.", "r²SCAN can choose the wrong magnetic order, or give one to a crystal that really has none."], "caution": "The crystal's structure or ground state is in some doubt; see the notes after the results.", "values": {"mean_charges_e": {"Gd": 2.15, "In": 1.77, "O": -1.37}, "charges_of_unlike_sites_e": {"O1": -1.33, "O2": -1.37, "O3": -1.39, "O4": -1.37}, "mean_basin_volumes_Å3": {"Gd": 14.5, "In": 14.8, "O": 14.3}}, "structure": {"cell": {"a": 9.037, "b": 11.318, "c": 5.633}, "sites": [["Gd", "4a", 0, 0.1014, 0], ["Gd", "8b", 0.1957, 0.3939, 0.0521], ["In", "4a", 0, 0.3166, 0.5689], ["O", "4a", 0, 0.2807, 0.2169], ["O", "4a", 0, 0.4734, 0.7641], ["O", "8b", 0.1604, 0.0176, 0.2757], ["O", "8b", 0.1635, 0.2347, 0.7705]], "relaxed_in": "r²SCAN", "starting_structure": "a calculated one from the Alexandria database"}, "ground_state": {"method": "r²SCAN", "program": "our DFT code", "energy_above_hull_meV_per_atom": 45, "magnetic_order": "antiferromagnetic", "kind_of_order_is_decided_in_this_method": false}, "notes_on_the_results": {"notes": ["The remaining notes are on the crystal's structure and ground state.", "Another structure of this formula, one from the Materials Project in space group R-3, lies 37 meV per atom below the crystal.", "The magnetic order is undecided, since the lowest states are too close to rank with confidence.", "The gap depends on the order: in r²SCAN and on the same k-points, another state, with a net moment of 7.0 μB per formula unit, has a gap that is 0.07 eV wider."]}, "run_times": {"this_property": ["Our DFT code, r²SCAN single point with Bader charges (20 atoms, 128 k-points, spin-polarised): 71 s on 16 vCPUs (AMD EPYC)."]}}